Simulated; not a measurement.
{"reaction": "AlEt3 + H2S → AlEt2(SH) + C2H6", "what": "Exchange of Et in triethylaluminium with H2S, in the gas", "ligands": {"Et": "ethyl", "SH": "sulfanyl"}, "about": "Each species is calculated as one uncharged molecule in vacuum, in its lowest form found, whatever its form in a real solid, liquid or vapour. Molecules are chosen to fill series, and some have never been made.", "series": ["Exchange of Et in MEt3 with H2S, in the gas", "Exchange of X in AlX3 with H2S, in the gas", "Exchange of Et in AlEt3 with a co-reactant, in the gas"], "method": {"program": "The DFT code, in Gaussian basis sets, with all electrons and scalar relativity (X2C).", "structures": "Shapes, conformers and spins were searched with the learned potential OrbMol-v2. The lowest few of each spin were then relaxed in PBE0-D3(BJ), which also gave the harmonic vibrations. That used x2c-TZVPPall on C and H, and the energies' basis on other atoms.", "energies": "Single points on those structures, each with a search for lower electronic states, in x2c-TZVPPall (quadruple zeta from K on) with added diffuse functions, and with no counterpoise correction. Open shells are unrestricted, and so is a singlet where that lowers it. Each species has the spin that is lowest in ωB97M-V, which is the main method. ωB97M(2) is a double hybrid.", "CCSD(T)": "On restricted Hartree–Fock orbitals, in x2c-TZVPPall, plus MP2's change on going to x2c-QZVPPall with added diffuse functions. Hf to Hg instead have cc-pwCVTZ-PP and cc-pwCVQZ-PP, with core potentials. The valence is correlated, with any shells just under it, and the rest is frozen. It isn't extrapolated to a complete basis.", "thermal_terms": "An ideal gas at 1 bar, of rigid rotors with PBE0-D3(BJ)'s unscaled harmonic vibrations. The entropy of modes under about 100 cm⁻¹ is damped by Grimme's formula. Only one conformer counts, so entropies and free energies of floppy molecules are rough. All the methods share these terms, and the spin–orbit shift.", "charges_and_bond_orders": "Intrinsic charges and spin populations come from the DFT code's own form of intrinsic atomic orbitals, and bond orders are Wiberg–Mayer indices in similar orbitals.", "spin_orbit_coupling": "Only degenerate radicals' first-order lowering is counted, from their PBE0 orbitals, or for a free atom from the DFT code's built-in PBE atom."}, "check_against_measurements": "This reaction counts as unchecked, as the check had too few cases like it. On 30 measured exchange enthalpies (nearly all the mean, per ligand, of replacing all of a centre's halides, methyls or hydrides with HF or water), ωB97M-V is off by a mean of 5 kJ/mol (11%), and passes the marks that were set beforehand.", "check_of_the_search": "Of 139 random reactions that were searched again, with 2.5 times the effort and other random starts, 0 of 263 species and 2 of 32 saddles came out over 4 kJ/mol lower. The largest fall in a barrier was 41 kJ/mol (13%). The reaction enthalpies moved by a mean of 0.1 kJ/mol (0.04%). That leaves out 1 whose repeat hadn't ended.", "products_less_reactants": {"enthalpy_at_298_K_kJ_per_mol": {"ωB97M-V": -130.9, "PBE0-D3(BJ)": -134.9, "r²SCAN-D4": -137.4, "ωB97M(2)": -133.6, "CCSD(T)": -133.7}, "agreement": "The 5 values agree on its sign. They span 7 kJ/mol, or 5% of ωB97M-V's.", "its_parts_kJ_per_mol": {"ωB97M-V electronic energy": -142.0, "spin–orbit shift": 0.0, "PBE0-D3(BJ) zero-point energy": 14.3, "heating to 298 K": -3.2}, "PBE0-D3(BJ)_entropy_at_298_K_J_per_mol_K": -4, "ωB97M-V_Gibbs_energy_at_1_bar_kJ_per_mol": {"298 K": -130, "500 K": -130, "700 K": -131}, "D3(BJ)_dispersion's_part_of_PBE0's_value_kJ_per_mol": 1.1}, "barrier": {"path": "One step, in the reactant's spin, in which one molecule of the co-reactant binds to the centre, and passes a hydrogen to the leaving ligand's donor atom. No other mechanism was searched, and one may be faster. Any complex of the two reactants isn't calculated here. Where a Lewis acid meets a base such as NH3 or H2O, the barrier from their complex can be higher by 100 kJ/mol or more.", "search": "It's the lowest found in 32 tries with the learned potential OrbMol-v2, refined in PBE0-D3(BJ). Only the potential's own saddle, which lies close by, was followed downhill to both sides.", "check_against_measurements": "This kind of step is unchecked, as the check had no such case. A check on 9 measured activation energies (of β-hydride elimination from alkyls of B, Al and Ga, and of the decay of SiH4, Si2H6 and GeH4) missed its marks, as only 5 gave a saddle in PBE0. With ωB97M-V added for such saddles, 9 of the same cases give one, and ωB97M-V is off by a mean of 10 kJ/mol (6.3%), and most on Si2H6, whose saddle lies under its products. Its changes between like molecules are 83% off, and too few are clear for a verdict.", "from_the_separate_reactants_to_the_saddle_without_tunnelling": {"enthalpy_at_298_K_kJ_per_mol": {"ωB97M-V": 12.5, "PBE0-D3(BJ)": -9.7, "r²SCAN-D4": -14.2, "ωB97M(2)": 15.1, "CCSD(T)": 12.6}, "agreement": "The 5 values disagree on its sign. They span 29 kJ/mol, or 234% of ωB97M-V's.", "its_parts_kJ_per_mol": {"ωB97M-V electronic energy": 13.0, "spin–orbit shift": 0.0, "PBE0-D3(BJ) zero-point energy": 4.9, "heating to 298 K": -5.4}, "PBE0-D3(BJ)_entropy_at_298_K_J_per_mol_K": -161, "ωB97M-V_Gibbs_energy_at_1_bar_kJ_per_mol": {"298 K": 61, "500 K": 93, "700 K": 124}, "D3(BJ)_dispersion's_part_of_PBE0's_value_kJ_per_mol": -18.1}, "saddle_in_PBE0-D3(BJ)": {"imaginary_wavenumber_cm⁻¹": 833, "breaking": [{"bond": "S–H", "length_Å": 1.539, "order": 0.58}, {"bond": "Al–C", "length_Å": 2.09, "order": 0.5}], "forming": [{"bond": "C–H", "length_Å": 1.624, "order": 0.23}, {"bond": "Al–S", "length_Å": 2.468, "order": 0.46}], "moving_hydrogen's_intrinsic_charge_e": 0.18, "centre's_intrinsic_charge_e": 1.01, "atoms_Å": "Al 0.000 0.000 0.000; C 2.224 -1.960 0.473; C 1.704 -0.871 -0.463; H 2.362 -1.591 1.493; H 1.532 -2.804 0.528; H 3.189 -2.362 0.149; H 1.598 -1.279 -1.475; H 2.456 -0.077 -0.556; C 1.357 1.170 2.556; C 0.247 1.393 1.538; H 1.628 2.086 3.088; H 2.263 0.790 2.079; H 1.063 0.438 3.314; H 0.581 2.121 0.779; H -0.617 1.886 1.995; C -2.634 1.176 -0.673; C -1.355 0.606 -1.285; H -2.426 2.037 -0.031; H -3.349 1.508 -1.431; H -3.149 0.436 -0.053; H -0.891 1.356 -1.938; H -1.600 -0.234 -1.946; S -1.240 -1.366 1.639; H -0.617 0.035 1.756; H -0.120 -1.928 2.121"}}, "rates": {"method": "Transition-state theory for this one path, with no tunnelling or recrossing, for a free precursor molecule in 100 Pa of the co-reactant. It's capped where the step or its reverse would outrun the collisions of hard spheres 5 Å across. Where the two bind by over about 90 kJ/mol, most of the precursor can be held as their complex, and reacts more slowly than this. It's the forward rate alone, in the high-pressure limit, so a small molecule at a reactor's pressure can be far slower, and a surface far faster. The rates aren't checked against measurements, and an error of 10 kJ/mol changes one 8-fold at 300 °C. The methods share their entropies, whose error can be tenfold too, and isn't in the spread.", "200 °C": {"log10_of_the_rate_per_s": {"ωB97M-V": 0.2, "PBE0-D3(BJ)": 2.7, "r²SCAN-D4": 3.2, "ωB97M(2)": 0.0, "CCSD(T)": 0.2}, "spread_across_methods_in_powers_of_ten": 3.2, "in_ωB97M-V": {"set_by": "the saddle", "ΔH_kJ_per_mol": 13, "log10_of_the_prefactor_of_exp(−ΔH/RT)_per_s": 1.7}}, "300 °C": {"log10_of_the_rate_per_s": {"ωB97M-V": 0.6, "PBE0-D3(BJ)": 2.6, "r²SCAN-D4": 3.0, "ωB97M(2)": 0.4, "CCSD(T)": 0.6}, "spread_across_methods_in_powers_of_ten": 2.7, "in_ωB97M-V": {"set_by": "the saddle", "ΔH_kJ_per_mol": 13, "log10_of_the_prefactor_of_exp(−ΔH/RT)_per_s": 1.8}}, "400 °C": {"log10_of_the_rate_per_s": {"ωB97M-V": 0.9, "PBE0-D3(BJ)": 2.6, "r²SCAN-D4": 2.9, "ωB97M(2)": 0.7, "CCSD(T)": 0.9}, "spread_across_methods_in_powers_of_ten": 2.3, "in_ωB97M-V": {"set_by": "the saddle", "ΔH_kJ_per_mol": 14, "log10_of_the_prefactor_of_exp(−ΔH/RT)_per_s": 2.0}}}, "species": [{"species": "AlEt3", "name": "triethylaluminium", "formula": "C6H15Al", "spin": "singlet", "starts_relaxed": {"by the learned potential": 32, "by DFT, until clearly higher": 3}, "in_PBE0-D3(BJ)": {"bonds_to_the_centre": [{"ligand": "Et", "count": 3, "distances_Å": {"Al–C": 1.967}, "bond_order": 0.82, "relaxed_force_constant_N_per_m": 216, "ligand's_intrinsic_charge_e": -0.37}], "angles_degrees": {"C–Al–C": [120]}, "centre's_charge_e": {"intrinsic": 1.12, "Bader": 2.27}, "dipole_moment_D": 0.02, "highest_filled_level_eV": -6.91, "orbital_gap_eV": 6.44, "zero_point_energy_kJ_per_mol": 506.6, "entropy_at_298_K_J_per_mol_K": 437, "strongest_harmonic_infrared_bands_[cm⁻¹,km/mol]": [[652, 193], [3007, 70], [3030, 155], [3090, 109], [3102, 104]], "atoms_Å": "Al 0.000 0.000 0.000; C 2.726 -1.173 0.277; C 1.542 -1.016 -0.677; H 3.141 -0.205 0.565; H 2.434 -1.675 1.203; H 3.542 -1.755 -0.160; H 1.177 -2.004 -0.990; H 1.870 -0.548 -1.614; C -1.163 1.589 2.236; C 0.007 0.689 1.842; H -1.109 1.916 3.279; H -2.123 1.083 2.108; H -1.203 2.491 1.620; H 0.057 -0.178 2.516; H 0.959 1.208 2.010; C -1.438 -0.164 -2.606; C -1.563 0.302 -1.155; H -1.220 -1.233 -2.669; H -2.350 0.013 -3.183; H -0.625 0.350 -3.125; H -2.421 -0.189 -0.676; H -1.816 1.369 -1.119"}}, {"species": "H2S", "name": "hydrogen sulfide", "formula": "H2S", "smiles": "S", "spin": "singlet"}, {"species": "AlEt2(SH)", "name": "diethyl(sulfanyl)aluminium", "formula": "C4H11AlS", "spin": "singlet", "starts_relaxed": {"by the learned potential": 32, "by DFT, until clearly higher": 3}, "in_PBE0-D3(BJ)": {"bonds_to_the_centre": [{"ligand": "Et", "count": 2, "distances_Å": {"Al–C": 1.956}, "bond_order": 0.83, "relaxed_force_constant_N_per_m": 224, "ligand's_intrinsic_charge_e": -0.35}, {"ligand": "SH", "count": 1, "distances_Å": {"Al–S": 2.198}, "bond_order": 1.06, "relaxed_force_constant_N_per_m": 206, "ligand's_intrinsic_charge_e": -0.28}], "angles_degrees": {"C–Al–C": [125], "C–Al–S": [116, 120]}, "centre's_charge_e": {"intrinsic": 0.99, "Bader": 2.26}, "dipole_moment_D": 1.84, "highest_filled_level_eV": -7.31, "orbital_gap_eV": 6.79, "zero_point_energy_kJ_per_mol": 364.7, "entropy_at_298_K_J_per_mol_K": 412, "strongest_harmonic_infrared_bands_[cm⁻¹,km/mol]": [[629, 113], [669, 56], [3035, 78], [3097, 67], [3108, 53]], "atoms_Å": "Al 0.000 0.000 0.000; C -1.671 -0.747 2.325; C -1.241 -1.193 0.928; H -0.816 -0.646 2.996; H -2.365 -1.453 2.788; H -2.168 0.226 2.301; H -2.119 -1.327 0.284; H -0.779 -2.188 0.972; C 1.669 0.730 -2.361; C 0.729 -0.327 -1.789; H 1.178 1.703 -2.443; H 2.550 0.869 -1.729; H 2.029 0.468 -3.359; H 1.230 -1.303 -1.760; H -0.124 -0.480 -2.463; S 0.578 1.819 1.090; H 1.374 2.262 0.102"}}, {"species": "C2H6", "name": "ethane", "formula": "C2H6", "smiles": "CC", "spin": "singlet"}], "run_times": ["search over shapes, conformers and spins, with the learned potential OrbMol-v2, 4 runs (3 to 22 atoms): 12 to 159 s each on 4 vCPUs (AMD EPYC, Intel Xeon).", "PBE0-D3(BJ) relaxations and vibrations, in the DFT code, 2 runs (17 to 22 atoms): 84 to 187 s each on 8 vCPUs (AMD EPYC).", "single points in four functionals, with PBE0's charges and bond orders, in the DFT code, 3 runs (17 to 25 atoms): 61 to 140 s each on 8 vCPUs (AMD EPYC).", "PBE0-D3(BJ) relaxations and vibrations, in the DFT code, 2 runs (3 to 8 atoms): 8 to 12 s each on 4 vCPUs (AMD EPYC).", "single points in four functionals, with PBE0's charges and bond orders, in the DFT code, 2 runs (3 to 8 atoms): 10 to 19 s each on 4 vCPUs (AMD EPYC).", "CCSD(T) in a triple-zeta basis, and MP2 in a quadruple-zeta one, in the DFT code, 2 runs (17 to 22 atoms): 72 to 281 s each on 16 vCPUs (AMD EPYC).", "CCSD(T) in a triple-zeta basis, and MP2 in a quadruple-zeta one, in the DFT code, 2 runs (3 to 8 atoms): 7 to 8 s each on 4 vCPUs (AMD EPYC).", "search for the saddle point, with the learned potential OrbMol-v2 (25 atoms): 455 s on 4 vCPUs (AMD EPYC).", "PBE0-D3(BJ) saddle search and vibrations, in the DFT code (25 atoms): 137 s on 8 vCPUs (AMD EPYC).", "CCSD(T) in a triple-zeta basis, and MP2 in a quadruple-zeta one, in the DFT code (25 atoms): 378 s on 32 vCPUs (AMD EPYC)."]}